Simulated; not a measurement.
{"formula": "SrMgPH", "space_group": "R-3m", "property": "effective masses", "method": {"name": "r²SCAN without spin–orbit coupling or phonons, as the bare bands' conductivity masses, averaged over each edge's carriers at 300 K", "program": "The DFT code and BoltzTraP2 26.3.1", "known_error": "In our tests against HSE06 with spin–orbit coupling, r²SCAN's mean masses were 8% off for the electrons of 12 semiconductors and 13% off for the holes of nine, which were mostly too light."}, "notes": ["A carrier's mass is the harmonic mean over directions.", "The distance to the next band is the least at one k-point, among the states within 0.1 eV of the edge.", "Coordinates of k are in the reciprocal axes of the conventional cell.", "The remaining notes are on the crystal's structure and ground state.", "The gap in r²SCAN is typically 20 to 30% too narrow, by our tests."], "structure": {"cell": {"a": 4.267, "c": 31.846}, "sites": [["Sr", "6c", 0, 0, 0.1138], ["Mg", "6c", 0, 0, 0.3039], ["P", "6c", 0, 0, 0.3868], ["H", "6c", 0, 0, 0.1929]], "relaxed_in": "r²SCAN", "starting_structure": "a calculated one, made by putting other elements into a structure from the Materials Project or the Crystallography Open Database and relaxing it with the learned potential PET-OMat"}, "values": {"electron_mass_mₑ": 1.2, "electron_masses_by_direction_mₑ": {"in the ab plane": 0.91, "along c": 3.0}, "electron_density_of_states_mass_mₑ": 2.8, "effective_density_of_conduction_states_at_300_K_per_cm3": 1.2e+20, "conduction_bottom_at": "zone-boundary point k = (0.5, 0, 0.5)", "distance_to_the_next_conduction_band_eV": 0.5, "hole_mass_mₑ": 0.92, "hole_masses_by_direction_mₑ": {"in the ab plane": 0.97, "along c": 0.83}, "hole_density_of_states_mass_mₑ": 0.83, "effective_density_of_valence_states_at_300_K_per_cm3": 1.9e+19, "valence_top_at": "Γ", "distance_to_the_next_valence_band_eV": 0.02}, "ground_state": {"method": "r²SCAN", "program": "dft", "energy_above_hull_meV_per_atom": 16, "magnetic_order": "none"}, "run_times": {"this_property": ["r²SCAN single point with band energies (8 atoms, 64 k-points, bands at 48 k-points): 8 s on 4 vCPUs (AMD EPYC).", "r²SCAN single point with band energies, 4 runs (8 atoms, 64 k-points): from 5 s (bands at 221 k-points) to 9 s (bands at 320 k-points) on 16 vCPUs, summing to 29 s.", "BoltzTraP2, band interpolation and Boltzmann transport (8 atoms, 7 bands, 487 irreducible k-points): 5 s on 4 vCPUs (Intel Xeon).", "Together these used 8.6 vCPU-minutes."]}}